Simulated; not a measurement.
{"formula": "Au3GeSb", "space_group": "C2/m", "property": "plasma frequency and Fermi velocity", "method": {"name": "r²SCAN", "program": "The DFT code and BoltzTraP2 26.3.1", "known_error": "In our tests on 28 metals, its plasma frequencies missed the measured ones by 13% in the median and were mostly too high, most of all in the magnets Fe and FeSn, at 1.7 and 2.6 times the measured."}, "notes": ["BoltzTraP2 interpolated the bands from 11908 irreducible k-points. The sums over the Fermi surface are at 300 K, without spin–orbit coupling. The plasma frequency is Drude's, unscreened. All electrons are taken to have one mean free path λ, which isn't calculated. Correlations that make electrons heavier are left out."], "structure": {"cell": {"a": 13.22, "b": 4.457, "c": 7.631, "beta": 105.92}, "sites": [["Au", "4i", 0.0885, 0, 0.1491], ["Au", "4i", 0.1866, 0, 0.5234], ["Au", "4i", 0.3849, 0, 0.0632], ["Ge", "4i", 0.1931, 0, 0.8576], ["Sb", "4i", 0.4322, 0, 0.6294]], "relaxed_in": "r²SCAN", "starting_structure": "a calculated one from the Alexandria database"}, "values": {"plasma_frequency_eV": 4.42, "rms_fermi_velocity_1e5_m_per_s": 7.43, "resistivity_times_mean_free_path_1e-16_ohm_m2": 19.6, "lowest_plasma_frequency_eV": 3.48, "highest_plasma_frequency_eV": 5.29, "resistivity_times_mean_free_path_along_best_axis_1e-16_ohm_m2": 14.1, "resistivity_times_mean_free_path_along_worst_axis_1e-16_ohm_m2": 30.0}, "ground_state": {"method": "r²SCAN", "program": "dft", "energy_above_hull_meV_per_atom": 87, "magnetic_order": "none"}, "notes_on_the_results": {"notes": ["The plasma frequency is 5.29 eV along b, 4.31 at 4° from the normal to the ab plane and 3.48 at 4° from a, with a root mean square of 4.42. On their own k-mesh, these sums have 0.29 states per eV and atom at the Fermi level.", "The resistivity times λ is 14.1 × 10⁻¹⁶ Ω m² along b, 20.4 at 8° from the normal to the ab plane and 30.0 at 8° from a, with a harmonic mean of 19.6.", "The remaining notes are on the crystal's structure and ground state.", "The crystal's relaxation began in space group P-1 with 10 atoms in the primitive cell, and ended within 0.03 Å of the higher symmetry of space group C2/m."]}, "run_times": {"this_property": ["r²SCAN single point with band energies, 24 runs (10 atoms, 252 k-points): from 15 s (bands at 320 k-points) to 59 s (bands at 715 k-points) on 16 vCPUs (AMD EPYC), summing to 14 min.", "BoltzTraP2, band interpolation and Boltzmann transport, 3 runs (10 atoms, 6 bands): from 6 s (190 irreducible k-points) to 12 s (1,431 irreducible k-points) on 4 vCPUs (AMD EPYC), summing to 24 s.", "BoltzTraP2, band interpolation and Boltzmann transport, 2 runs (10 atoms, 6 bands): 44 s (4,133 irreducible k-points) and 9.7 min (11,908 irreducible k-points) on 32 vCPUs.", "Together these used 9.3 vCPU-hours."]}}